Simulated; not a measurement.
{"material": "Ir(001) on TiO₂(110) (rutile structure)", "family": "metal films on oxides and halides", "design": {"metal": "Ir(001)", "substrate": "TiO2(110)"}, "interface": "Ir(001) on TiO₂(110) (rutile structure)", "metal_structure": "fcc", "model": "A clean film on a clean face, at 0 K. It is strained to a common cell with at least six of its atoms to a layer, and never to a smaller one or a multiple of that, even where the two lattices match, so it usually meets the face at many different sites. The work of adhesion is the work to part them, or twice the metal's surface energy if that is less. The contact angle follows from it by the Young–Dupré equation.", "method": "r²SCAN+rVV10 with PAW, in the DFT code. The film was then moved to slabs of six and of seven layers, relaxed beforehand in the face's smallest cell. The work to part is the mean on those two, and the DFT structure and the distances are on seven layers. The ceramic's surface energy is the mean for slabs of six and of seven layers, which give 0.87 and 0.96 J/m², by r²SCAN+rVV10, with its own PAW datasets and a smooth cutoff centred on 540 eV. Those two had every atom free, 0.05 eV of smearing and a dipole correction. The metal's surface energy is for the film's own strain, by r²SCAN+rVV10, with its own PAW datasets and a smooth cutoff centred on 570 eV. The crystal was strained in the plane as the film is, and its planes' spacing was relaxed. A slab of eight such planes, with one cell in the plane and so no room to reconstruct, was relaxed, and counted from that crystal. With no strain that method gives 3.61 J/m², against 3.55 at 450 eV in the DFT code. Each material's crystal, the ceramic's surface energy and an insulator's band edges were calculated once beforehand, and aren't among this design's timed runs. The crystals and edges are from the DFT code.", "check_against_measurements": {"summary": "The work of adhesion was compared with published wetting, mostly read at second hand (Harding 1970, Ogino 1973, Li 1992, Gladkikh 2015, and others). Nearly all is of liquid drops, whose works were divided by 0.78, the median ratio of the liquids' measured tensions to the calculated surface energies. On 46 pairs, changes were 0.73 J/m² off, against 0.84 for predicting none, but changes of substrate alone were no better than predicting none, and Fe, Co and Ni on silica came out about 1 J/m² too low. So the least change is supported only for a change of metal. A single contact angle, fitted to all pairs, does better, at 0.60. Pairs that reacted in the laboratory were left out, though some are allowed here, such as Ti on MgO. The angle was not scored, and the height and the barrier are unchecked. Three pairs that were found later, on Y₂O₃ and BaTiO₃, were missed by 0.4 to 0.6 J/m², and leave those figures nearly as they are. Only 16 of the listed crystals were compared, so the rest are unchecked, as are films of Sb, Bi and compounds.", "properties": {"work of adhesion": {"bar": "missed, with an error in a change of 0.73 J/m² where at most 0.45 was allowed, and 73% of signs right where 80% were needed", "least_change_taken_as_resolved": "0.8 J/m²"}}, "failed": {"a work of adhesion's change between two substrates": "an error in a change of 0.68 J/m², against a bar of 0.45 and 0.60 for predicting no change"}}, "warnings": ["There is no Hubbard U, and no spin unless the metal is a magnet, so electrons that pass to the oxide's cations are poorly described."], "caution": "Some of these results are doubtful; see the notes after them.", "work_of_adhesion_J_per_m2": 1.13, "work_to_part_J_per_m2": 1.13, "work_to_part_before_sides_relax_J_per_m2": null, "work_to_part_by_PET_MAD_J_per_m2": null, "given_back_as_sides_relax_J_per_m2": null, "contact_angle_degrees": 133, "metal_surface_energy_J_per_m2": 3.53, "ceramic_surface_energy_mean_of_both_faces_J_per_m2": 0.91, "first_layer_above_highest_ceramic_atom_angstrom": 1.75, "first_layer_to_nearest_ceramic_atom": {"Ir–O": {"least_angstrom": 1.97, "mean_angstrom": 2.59, "film_atoms": 11, "film_atoms_near_the_least": 5, "near_means_within_angstrom": 0.35}, "Ir–Ti": {"least_angstrom": 3.32, "mean_angstrom": 3.48, "film_atoms": 11, "film_atoms_near_the_least": 10, "near_means_within_angstrom": 0.35}}, "in_the_top_angstrom_of_a_cell_of_the_bare_face": "1 O", "area_angstrom2": 76.5, "film_principal_strains": [-0.0047, -0.049], "angle_as_laid_between_film_shortest_in_plane_bond_and_face_shortest_repeat_degrees": 26.0, "k_mesh": [5, 2, 1], "electron_barrier_with_HSE06_edges_eV": null, "ceramic_HSE06_gap_on_its_mesh_eV": 3.39, "barrier_range_over_the_middle_atoms_eV": null, "barrier_definition": "The bulk's HSE06 conduction edge, lined up on the electrostatic potential at the slab's middle atoms, less the slab's r²SCAN+rVV10 Fermi level. The range is the span of those atoms' line-ups. That span is between single sites of a thin, relaxed slab, and isn't the mean's error. In 173 test designs the innermost atoms alone moved the mean by at most about 0.25 eV.", "bulk_HSE06_and_r2SCAN_edges_seconds_on_16_CPUs": 7, "structure_relaxed_by_PET_MAD": {"cell_angstrom": [[0.0, -5.904, 0.0], [12.964, -2.952, 0.0], [0.0, 0.0, 27.733]], "elements": ["O", "O", "O", "O", "Ti", "Ti", "Ti", "Ti", "Ti", "Ti", "Ti", "Ti", "O", "O", "O", "O", "O", "O", "O", "O", "O", "O", "O", "O", "O", "O", "O", "O", "Ti", "Ti", "Ti", "Ti", "Ti", "Ti", "Ti", "Ti", "O", "O", "O", "O", "O", "O", "O", "O", "O", "O", "O", "O", "O", "O", "O", "O", "Ti", "Ti", "Ti", "Ti", "Ti", "Ti", "Ti", "Ti", "O", "O", "O", "O", "O", "O", "O", "O", "O", "O", "O", "O", "Ir", "Ir", "Ir", "Ir", "Ir", "Ir", "Ir", "Ir", "Ir", "Ir", "Ir", "Ir", "Ir", "Ir", "Ir", "Ir", "Ir", "Ir", "Ir", "Ir", "Ir", "Ir", "Ir", "Ir", "Ir", "Ir", "Ir", "Ir", "Ir", "Ir", "Ir", "Ir", "Ir", "Ir", "Ir", "Ir", "Ir", "Ir", "Ir", "Ir", "Ir", "Ir", "Ir", "Ir"], "positions_angstrom": [[3.242, -5.894, 5.5], [3.242, -2.942, 5.5], [9.724, -5.894, 5.5], [9.724, -2.942, 5.5], [6.484, -5.902, 6.844], [6.484, -2.95, 6.844], [0.002, -2.95, 6.844], [0.002, -5.902, 6.844], [3.243, -4.412, 6.58], [3.243, -1.46, 6.58], [9.725, -4.412, 6.58], [9.725, -7.364, 6.58], [1.203, -4.42, 6.556], [1.203, -1.468, 6.556], [7.685, -4.42, 6.556], [7.685, -7.372, 6.556], [5.283, -4.42, 6.554], [5.283, -1.468, 6.554], [11.765, -4.42, 6.554], [11.765, -7.371, 6.554], [3.243, -5.902, 8.021], [3.243, -2.95, 8.021], [9.724, -5.902, 8.021], [9.724, -2.95, 8.021], [6.482, -5.902, 8.69], [6.482, -2.95, 8.69], [0.0, -2.95, 8.69], [0.0, -5.902, 8.69], [3.241, -5.904, 9.963], [3.241, -2.952, 9.963], [9.723, -5.904, 9.963], [9.723, -2.952, 9.963], [6.482, -4.428, 9.963], [6.482, -1.476, 9.963], [0.0, -1.476, 9.963], [0.0, -4.428, 9.963], [4.509, -4.428, 9.963], [4.509, -1.476, 9.963], [10.991, -4.428, 9.963], [10.991, -7.38, 9.963], [1.972, -4.428, 9.963], [1.972, -1.476, 9.963], [8.454, -4.428, 9.963], [8.454, -7.38, 9.963], [6.483, -5.904, 11.274], [6.493, -2.957, 11.278], [-0.0, -2.955, 11.275], [-0.013, -5.902, 11.278], [3.262, -5.886, 11.985], [3.209, -2.974, 11.985], [9.719, -5.914, 12.028], [9.718, -2.945, 12.006], [6.46, -5.912, 13.154], [6.497, -2.956, 13.176], [0.02, -2.946, 13.158], [-0.031, -5.904, 13.175], [3.236, -4.431, 13.286], [3.238, -1.479, 13.174], [9.715, -4.388, 13.207], [9.721, -7.352, 13.293], [1.231, -4.433, 13.36], [1.235, -1.474, 13.306], [7.73, -4.449, 13.35], [7.729, -7.377, 13.348], [5.243, -4.432, 13.36], [5.238, -1.484, 13.299], [11.706, -4.443, 13.335], [11.709, -7.368, 13.361], [3.175, -5.936, 14.493], [3.301, -2.925, 14.491], [9.722, -5.913, 14.67], [9.721, -2.97, 14.484], [3.852, -8.624, 16.411], [2.612, -6.153, 16.41], [1.402, -9.648, 16.47], [7.311, -9.911, 16.465], [6.193, -7.526, 16.439], [5.062, -11.039, 16.467], [10.957, -11.337, 16.378], [9.714, -8.868, 16.454], [8.469, -12.297, 16.372], [13.238, -10.208, 16.438], [12.117, -13.727, 16.463], [3.23, -10.341, 18.351], [2.057, -7.918, 18.34], [0.891, -5.524, 18.362], [6.785, -11.695, 18.358], [5.569, -9.256, 18.362], [4.403, -6.861, 18.34], [10.301, -13.035, 18.354], [9.122, -10.601, 18.354], [7.954, -8.185, 18.338], [12.641, -11.94, 18.36], [11.471, -9.548, 18.338], [3.818, -8.597, 20.316], [2.64, -6.182, 20.316], [1.461, -9.67, 20.316], [7.354, -9.939, 20.316], [6.175, -7.523, 20.316], [4.997, -11.012, 20.316], [10.889, -11.28, 20.316], [9.711, -8.865, 20.316], [8.532, -12.354, 20.316], [13.246, -10.207, 20.316], [12.068, -13.696, 20.316], [3.229, -10.341, 22.233], [2.05, -7.926, 22.233], [0.872, -5.511, 22.233], [6.764, -11.683, 22.233], [5.586, -9.268, 22.233], [4.408, -6.852, 22.233], [10.3, -13.024, 22.233], [9.122, -10.609, 22.233], [7.943, -8.194, 22.233], [12.657, -11.951, 22.233], [11.478, -9.536, 22.233]]}, "structure_relaxed_by_DFT": {"cell_angstrom": [[0.0, -5.904, 0.0], [12.964, -2.952, 0.0], [0.0, 0.0, 40.8]], "elements": ["O", "O", "O", "O", "Ti", "Ti", "Ti", "Ti", "Ti", "Ti", "Ti", "Ti", "O", "O", "O", "O", "O", "O", "O", "O", "O", "O", "O", "O", "O", "O", "O", "O", "Ti", "Ti", "Ti", "Ti", "Ti", "Ti", "Ti", "Ti", "O", "O", "O", "O", "O", "O", "O", "O", "O", "O", "O", "O", "O", "O", "O", "O", "Ti", "Ti", "Ti", "Ti", "Ti", "Ti", "Ti", "Ti", "O", "O", "O", "O", "O", "O", "O", "O", "O", "O", "O", "O", "O", "O", "O", "O", "Ti", "Ti", "Ti", "Ti", "Ti", "Ti", "Ti", "Ti", "O", "O", "O", "O", "O", "O", "O", "O", "O", "O", "O", "O", "O", "O", "O", "O", "Ti", "Ti", "Ti", "Ti", "Ti", "Ti", "Ti", "Ti", "O", "O", "O", "O", "O", "O", "O", "O", "O", "O", "O", "O", "O", "O", "O", "O", "Ti", "Ti", "Ti", "Ti", "Ti", "Ti", "Ti", "Ti", "O", "O", "O", "O", "O", "O", "O", "O", "O", "O", "O", "O", "O", "O", "O", "O", "Ti", "Ti", "Ti", "Ti", "Ti", "Ti", "Ti", "Ti", "O", "O", "O", "O", "O", "O", "O", "O", "O", "O", "O", "O", "Ir", "Ir", "Ir", "Ir", "Ir", "Ir", "Ir", "Ir", "Ir", "Ir", "Ir", "Ir", "Ir", "Ir", "Ir", "Ir", "Ir", "Ir", "Ir", "Ir", "Ir", "Ir", "Ir", "Ir", "Ir", "Ir", "Ir", "Ir", "Ir", "Ir", "Ir", "Ir", "Ir", "Ir", "Ir", "Ir", "Ir", "Ir", "Ir", "Ir", "Ir", "Ir", "Ir", "Ir"], "positions_angstrom": [[3.239, -5.957, 5.53], [3.239, -3.005, 5.53], [-3.243, -3.005, 5.528], [-3.243, -0.053, 5.528], [6.48, -5.957, 7.029], [6.48, -3.006, 7.029], [-0.002, -3.006, 7.029], [-0.002, -0.054, 7.029], [3.239, -4.481, 6.589], [3.239, -1.529, 6.589], [-3.243, -1.529, 6.586], [-3.243, 1.423, 6.586], [1.219, -4.481, 6.693], [1.219, -1.53, 6.693], [-5.263, -1.53, 6.692], [-5.263, 1.422, 6.693], [5.26, -4.481, 6.693], [5.26, -1.53, 6.693], [-1.222, -1.53, 6.692], [-1.222, 1.422, 6.692], [3.239, -5.957, 8.079], [3.239, -3.006, 8.079], [-3.243, -3.006, 8.077], [-3.243, -0.054, 8.077], [6.474, -5.953, 21.866], [6.477, -3.009, 21.865], [-0.021, -3.002, 21.866], [-0.025, -0.057, 21.864], [3.229, -5.962, 23.078], [3.222, -3.0, 23.078], [-3.256, -3.013, 23.09], [-3.256, -0.047, 23.067], [6.465, -4.477, 23.071], [6.464, -1.533, 23.069], [-0.018, -1.526, 23.072], [-0.01, 1.419, 23.066], [4.508, -4.476, 23.122], [4.509, -1.533, 23.099], [-1.979, -1.532, 23.148], [-1.978, 1.424, 23.122], [1.944, -4.484, 23.114], [1.941, -1.524, 23.105], [-4.533, -1.532, 23.152], [-4.536, 1.424, 23.12], [6.459, -5.963, 24.429], [6.468, -2.999, 24.435], [-0.015, -3.012, 24.428], [-0.022, -0.047, 24.433], [3.243, -5.981, 25.055], [3.204, -2.973, 25.056], [-3.257, -3.049, 25.122], [-3.255, -0.009, 25.08], [6.467, -5.954, 26.261], [6.457, -3.008, 26.286], [-0.028, -3.001, 26.261], [-0.019, -0.052, 26.283], [3.212, -4.479, 26.234], [3.224, -1.527, 26.444], [-3.256, -1.477, 26.206], [-3.277, 1.46, 26.509], [1.225, -4.479, 26.423], [1.219, -1.531, 26.478], [-5.246, -1.538, 26.452], [-5.245, 1.43, 26.47], [5.221, -4.481, 26.446], [5.218, -1.527, 26.469], [-1.28, -1.534, 26.403], [-1.265, 1.431, 26.541], [3.175, -5.894, 27.556], [3.25, -3.059, 27.566], [-3.245, -2.941, 27.751], [-3.256, -0.123, 27.541], [9.712, -5.959, 18.605], [9.712, -3.004, 18.605], [3.231, -3.004, 18.593], [3.23, -0.054, 18.593], [6.47, -5.957, 19.848], [6.473, -3.005, 19.841], [-0.01, -3.005, 19.848], [-0.013, -0.054, 19.841], [9.712, -4.483, 19.824], [9.712, -1.525, 19.827], [3.23, -1.527, 19.827], [3.23, 1.425, 19.822], [7.735, -4.481, 19.879], [7.735, -1.529, 19.884], [1.25, -1.528, 19.881], [1.249, 1.422, 19.881], [5.21, -4.48, 19.878], [5.21, -1.53, 19.881], [-1.275, -1.53, 19.877], [-1.276, 1.423, 19.881], [9.71, -5.954, 21.156], [9.711, -3.009, 21.151], [3.225, -3.007, 21.135], [3.233, -0.051, 21.135], [12.954, -5.957, 15.354], [12.954, -3.006, 15.354], [6.477, -3.006, 15.354], [6.477, -0.053, 15.354], [9.716, -5.958, 16.519], [9.716, -3.006, 16.524], [3.235, -3.006, 16.526], [3.233, -0.054, 16.526], [12.957, -4.482, 16.642], [12.957, -1.529, 16.641], [6.474, -1.529, 16.641], [6.474, 1.421, 16.642], [10.99, -4.482, 16.62], [10.99, -1.529, 16.619], [4.509, -1.53, 16.614], [4.509, 1.422, 16.615], [8.441, -4.482, 16.618], [8.441, -1.529, 16.617], [1.958, -1.53, 16.612], [1.958, 1.422, 16.612], [12.956, -5.958, 17.902], [12.956, -3.005, 17.901], [6.475, -3.005, 17.902], [6.474, -0.054, 17.902], [16.2, -5.957, 12.08], [16.2, -3.005, 12.08], [9.718, -3.005, 12.08], [9.718, -0.054, 12.08], [12.959, -5.958, 13.444], [12.959, -3.006, 13.446], [6.477, -3.006, 13.446], [6.477, -0.054, 13.444], [16.2, -4.48, 13.267], [16.2, -1.528, 13.267], [9.718, -1.529, 13.264], [9.718, 1.424, 13.264], [14.219, -4.482, 13.36], [14.219, -1.53, 13.36], [7.739, -1.53, 13.36], [7.739, 1.422, 13.36], [11.698, -4.482, 13.358], [11.698, -1.53, 13.358], [5.218, -1.53, 13.359], [5.218, 1.422, 13.358], [16.2, -5.958, 14.63], [16.2, -3.006, 14.63], [9.718, -3.006, 14.632], [9.718, -0.054, 14.632], [19.443, -5.957, 8.823], [19.443, -3.006, 8.823], [12.961, -3.006, 8.823], [12.961, -0.054, 8.823], [16.202, -5.958, 9.902], [16.202, -3.006, 9.902], [9.72, -3.006, 9.898], [9.72, -0.054, 9.899], [19.443, -4.482, 10.213], [19.443, -1.53, 10.214], [12.961, -1.53, 10.213], [12.961, 1.422, 10.213], [17.488, -4.482, 10.075], [17.488, -1.53, 10.075], [11.006, -1.53, 10.074], [11.006, 1.422, 10.074], [14.916, -4.481, 10.074], [14.916, -1.53, 10.074], [8.435, -1.53, 10.073], [8.435, 1.422, 10.073], [19.444, -5.957, 11.384], [19.444, -3.006, 11.384], [12.96, -3.006, 11.384], [12.96, -0.054, 11.384], [3.851, -8.624, 29.475], [2.619, -6.168, 29.478], [1.421, -9.655, 29.537], [7.323, -9.912, 29.52], [6.184, -7.534, 29.503], [5.044, -11.035, 29.54], [10.95, -11.313, 29.462], [9.712, -8.872, 29.506], [8.478, -12.322, 29.446], [13.243, -10.204, 29.502], [12.1, -13.728, 29.519], [3.232, -10.346, 31.412], [2.058, -7.926, 31.401], [0.886, -5.521, 31.403], [6.778, -11.692, 31.395], [5.58, -9.265, 31.406], [4.405, -6.861, 31.399], [10.306, -13.029, 31.408], [9.12, -10.61, 31.409], [7.96, -8.189, 31.392], [12.651, -11.953, 31.394], [11.47, -9.547, 31.396], [3.82, -8.6, 33.38], [2.642, -6.185, 33.38], [1.463, -9.674, 33.38], [7.356, -9.942, 33.38], [6.177, -7.527, 33.38], [4.999, -11.015, 33.38], [10.892, -11.284, 33.38], [9.713, -8.868, 33.38], [8.534, -12.357, 33.38], [13.248, -10.21, 33.38], [12.07, -13.699, 33.38], [3.231, -10.344, 35.298], [2.053, -7.929, 35.298], [0.874, -5.514, 35.298], [6.767, -11.686, 35.298], [5.588, -9.271, 35.298], [4.41, -6.856, 35.298], [10.302, -13.028, 35.298], [9.124, -10.613, 35.298], [7.945, -8.198, 35.298], [12.659, -11.954, 35.298], [11.481, -9.539, 35.298]]}, "notes_on_the_results": {"warnings": ["The energies of rutile's (110) slabs swing between odd and even numbers of layers. The work to part is 1.07 J/m² on six layers and 1.19 on seven, and thicker slabs weren't tried under this film.", "To fit the cell, the film's area is reduced by over 5%. The metal's surface energy is that strained film's. The comparison with measurements used unstrained ones, so it doesn't test this one.", "The work to part, the contact angle and any cap on the work of adhesion are the strained film's too. A thick film or a drop would shed the strain, and its values would need a less strained cell."], "why_null": "work_to_part_before_sides_relax_J_per_m2, work_to_part_by_PET_MAD_J_per_m2 and given_back_as_sides_relax_J_per_m2 weren't calculated for the slabs that give the work to part. Values of electron_barrier_with_HSE06_edges_eV and barrier_range_over_the_middle_atoms_eV that aren't known to be sound are left out."}, "run_times": ["search of a film's placings with PET-MAD (116 atoms): 104 s on 16 vCPUs (AMD EPYC).", "r²SCAN+rVV10 relaxation of a slab, 5 runs (44 to 116 atoms): 32 to 455 s each on 16 vCPUs (AMD EPYC, Intel Xeon).", "r²SCAN+rVV10 relaxation of a joined cell, 2 runs (188 to 212 atoms): 456 to 2,890 s each on 32 vCPUs (AMD EPYC, Intel Xeon).", "r²SCAN+rVV10 relaxation of a bare slab, 4 runs (144 to 168 atoms): 140 to 410 s each on 16 vCPUs (Intel Xeon).", "r²SCAN+rVV10 relaxation of a bare film in the DFT code, 4 runs (44 atoms): 51 to 178 s each on 16 vCPUs (AMD EPYC, Intel Xeon).", "r²SCAN+rVV10 relaxation of a metal's crystal and slab, 2 runs (8 atoms): 26 to 33 s each on 16 vCPUs (AMD EPYC, Intel Xeon)."]}